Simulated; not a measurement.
{"formula": "HfO2", "space_group": "Pbcn", "property": "relaxed structure and formation energy", "method": {"name": "r²SCAN", "program": "dft", "known_error": "On oxides and halides in our tests, it missed measured formation enthalpies by 0.07 eV per atom and volumes by 1% on average. Its competing phases and elements may have used any of our builds. Put on one zero, their energies agreed within 0.13 meV per atom in nine of ten, but about one magnetic run in fifty ended in another state."}, "notes": ["A learned potential took the relaxation's first steps, and DFT finished it. No distortion of lower symmetry was looked for, except any that an order of spins or orbitals brings, so the crystal may be unstable against one.", "The values with spin–orbit coupling rest on a further run, with no atom moved. All the others leave it out.", "The hull is built from a list of measured and predicted phases of these elements, in the same method. Most of those were relaxed by a learned potential and then loosely by DFT, which in a few left the potential's cell as it was.", "In our tests the cohesive energies of 22 transition metals missed by 0.4 eV per atom on average, and a compound carries its elements' errors in proportion.", "A label such as Hf1 counts that element's sites, in the structure's order.", "The formation energy is relative to hcp Hf and O₂ molecules.", "The gap in r²SCAN is typically 20 to 30% too narrow, by our tests."], "caution": "Some of these results are doubtful; see the notes after them.", "structure": {"cell": {"a": 4.831, "b": 5.814, "c": 15.994}, "sites": [["Hf", "4c", 0, 0.0237, 0.25], ["Hf", "8d", 0.0023, 0.3488, 0.0842], ["O", "8d", 0.2055, 0.3708, 0.5301], ["O", "8d", 0.2133, 0.0737, 0.3622], ["O", "8d", 0.2213, 0.3102, 0.1958]], "relaxed_in": "r²SCAN", "before_relaxation": {"source": "a calculated one from the Materials Project", "space_group": "Pbcn", "cell": {"a": 4.81, "b": 5.784, "c": 15.918}, "sites": [["Hf", "4c", 0, 0.0233, 0.25], ["Hf", "8d", 0.0026, 0.3485, 0.0842], ["O", "8d", 0.2044, 0.3702, 0.5301], ["O", "8d", 0.2123, 0.0726, 0.3623], ["O", "8d", 0.2214, 0.309, 0.1957]]}}, "values": {"formation_energy_eV_per_atom": -3.759, "energy_above_hull_meV_per_atom": 42, "cohesive_energy_eV_per_atom": 7.77, "band_gap_eV": 4.79, "gap_is_direct": false, "least_direct_gap_eV": 4.82, "density_g_per_cm3": 9.34, "volume_Å3_per_atom": 12.48, "magnetic_order": "none", "formation_energy_with_spin_orbit_eV_per_atom": -3.755, "band_gap_with_spin_orbit_eV": 4.78, "least_direct_gap_with_spin_orbit_eV": 4.81, "dimensions_of_bonding": 3, "is_polar": false, "nearest_neighbours_Å": {"Hf–O": 2.03}, "neighbours": {"Hf1": "6 O (2 at 2.03, 2 at 2.09 and 2 at 2.16 Å) [HfO₆ octahedron, angles 78 to 104°]", "Hf2": "6 O (5 at 2.09 and 1 at 2.10 Å) [HfO₆ octahedron, angles 79 to 102°]", "O1": "3 Hf at 2.09 Å", "O2": "3 Hf (2 at 2.09 and 1 at 2.10 Å)", "O3": "3 Hf (1 at 2.03, 1 at 2.09 and 1 at 2.16 Å)"}, "shortest_distances_of_other_pairs_Å": {"Hf–Hf": 3.22}, "lowest_mixture_of_other_formulas": [{"formula": "Hf7O13", "space_group": "P-1", "share_of_atoms": 0.952, "formation_energy_eV_per_atom": -3.582, "structure_is_by_analogy": true}, {"formula": "O2", "space_group": "C2/m", "share_of_atoms": 0.048, "formation_energy_eV_per_atom": -0.028, "structure_is_from": "the Materials Project"}], "energy_above_that_mixture_meV_per_atom": -347}, "measured": ["Measured on HfO2 (monoclinic, P21/c): band gap 5.8 eV.", "Measured on HfO2 (monoclinic, P21/c): band gap 5.31 eV (powder, 300 K, diffuse reflectance).", "Measured on HfO2 (phase not stated): band gap 5.9 eV.", "Measured on HfO2 (phase not stated): cohesive energy 7.815 eV per atom (heats of formation).", "Measured on HfO2 (phase not stated): cohesive energy 7.98 eV per atom (atomization enthalpy at 298 K, from measured heats, thermochemical cycle).", "Measured on HfO2 (phase not stated): density 10.108 g/cm³ (X-ray diffraction).", "Measured on HfO2 (phase not stated): formation enthalpy -271.5 kcal/mol (298 K).", "Measured on HfO2 (phase not stated): formation enthalpy -1147.7 kJ/mol.", "Measured on HfO2 (phase not stated): formation enthalpy -1114 kJ/mol, or -3.849 eV/atom (298 K).", "Measured on HfO2 (phase not stated): smallest direct gap 5.9 eV.", "Measured on HfO2 (monoclinic, P21/c): smallest direct gap 5.61 eV (powder, 300 K, diffuse reflectance).", "Measured on HfO2 (P21/c): volume 11.53 Å³/atom (diffraction)."], "notes_on_the_results": {"notes": ["Through its 6 O, each Hf shares edges with 2 Hf, and corners with 8 Hf (Hf–O–Hf 126 to 130°).", "The crystal lies 42 meV per atom above another structure of this formula, a measured one (COD 1528988) in space group P2_1/c. That structure has a formation energy of −3.802 eV per atom and 11.6 Å³ per atom, and is listed with 12 atoms in its primitive cell. On its own mesh of k-points, that structure's gap is 4.6 eV in r²SCAN.", "No moments survive from a start with parallel spins.", "The band gap is indirect, from Γ to the zone-boundary point k = (0, 0, 0.5). At their nearest, the two edges' k-points lie 0.20 Å⁻¹ apart. The least direct gap lies at a point near k = (0, 0, 0.33). Here k is in the reciprocal axes of the conventional cell."]}, "run_times": {"relaxation_and_ground_state": ["The learned potential PET-MAD, first guess at the structure, which DFT may not use (36 atoms): 16 s on 4 vCPUs (Intel Xeon).", "r²SCAN single point, 2 runs (36 atoms): 9 s (100 k-points) and 21 s (24 k-points, spin-polarised) on 16 vCPUs.", "r²SCAN single point (36 atoms, 16 k-points): 54 s on 4 vCPUs (Intel Xeon).", "r²SCAN relaxation (36 atoms, 24 k-points, 5 steps): 7 s on 16 vCPUs (AMD EPYC).", "r²SCAN single point with band energies, 2 runs (36 atoms, 24 k-points): 6 s (bands at 8 k-points) and 12 s (bands at 47 k-points) on 16 vCPUs (AMD EPYC).", "r²SCAN single point with band energies (36 atoms, 24 k-points, bands at 7 k-points): 76 s on 4 vCPUs (Intel Xeon).", "r²SCAN+SOC single point with band energies (36 atoms, 16 k-points, bands at 15 k-points): 34 s on 16 vCPUs (AMD EPYC).", "Together these used 33 vCPU-minutes."]}}